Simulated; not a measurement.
{"formula": "ScZn2Ga3", "space_group": "Cmmm", "property": "orbital make-up of the electronic states", "method": {"name": "r²SCAN, with Löwdin's projections of the states", "program": "our DFT code", "known_error": "In our tests on 61 crystals, our DFT code and VASP agreed within 0.05 eV on a centre and 1 point on a share nine times in ten, but another choice of orbitals often changes a share by 10 to 60% of itself, and typically moves a centre by 0.1 eV, or by 0.3 for an early metal's d and 0.7 for a metal's p."}, "notes": ["Our DFT code projects the states on free atoms' orbitals, made orthogonal by Löwdin's method, and our own script averages over energy, so counts and shares are approximate.", "A shell's centre is the mean energy of the middle 80% of its filled states, over all its element's atoms, and its marks are the means around their 10% and 90% points. Its count includes its share of the bonds, so a formally empty shell has one too.", "In our tests against measurement (in arXiv:1505.05245 and arXiv:2007.11150), r²SCAN put the d states of Zn and Cd 1.6 to 3.2 eV too high.", "Energies are from the Fermi level, and states are counted down to −17 eV. A shell may have gaps between its marks, so its centre is a mean and needn't be a level. Weight in a distant band can pull a mark far out, and the centre too.", "Densities of states are of both spins, and are converged to about 5%, except beside narrow peaks and in dips. Those at the Fermi level are averaged over about 0.1 eV, so beside a steep edge they take in its tail.", "The rest of the states lies in shells that aren't named, such as most elements' outer s, or in no orbital, as between the atoms. Most metals' empty p shells aren't projected on, so their neighbours' counts and shares take in part of that weight.", "The d shell of Sc is wide enough to take in part of the neighbours' states, so its weight in the filled states and at the Fermi level can be too high."], "values": {"filled_shells": {"Sc 3d": {"electrons_per_atom": 2.2, "centre_eV": -2.06, "lower_mark_eV": -6.1, "upper_mark_eV": -0.4}, "Zn 3d": {"electrons_per_atom": 9.9, "centre_eV": -7.84, "lower_mark_eV": -8.2, "upper_mark_eV": -7.4}, "Ga 4s": {"electrons_per_atom": 1.3, "centre_eV": -6.47, "lower_mark_eV": -10.1, "upper_mark_eV": -2.1}, "Ga 4p": {"electrons_per_atom": 2.5, "centre_eV": -3.78, "lower_mark_eV": -8.5, "upper_mark_eV": -0.9}}, "states_at_the_fermi_level_per_eV_per_atom": 0.3, "mean_states_per_eV_per_atom_in_ranges_from_the_fermi_level": {"−1.5 to 0 eV": 0.36, "−0.3 to 0 eV": 0.29, "0 to 0.3 eV": 0.32, "0 to 1.5 eV": 0.33}, "shares_at_the_fermi_level_percent": {"Ga 4p": 42, "Sc 3d": 38, "Ga 4s": 7, "Zn 3d": 1, "the rest": 13}, "states_at_the_fermi_level_per_eV_per_atom_of_its_element": {"Sc 3d": 0.67, "Zn 3d": 0.012, "Ga 4s": 0.039, "Ga 4p": 0.25}}, "structure": {"cell": {"a": 4.002, "b": 12.244, "c": 3.983}, "sites": [["Sc", "2a", 0, 0, 0], ["Zn", "4i", 0, 0.3242, 0], ["Ga", "2c", 0.5, 0, 0.5], ["Ga", "4j", 0, 0.1704, 0.5]], "relaxed_in": "r²SCAN", "starting_structure": "a calculated one from the Alexandria database"}, "ground_state": {"method": "r²SCAN", "program": "our DFT code", "energy_above_hull_meV_per_atom": 60, "magnetic_order": "none"}, "notes_on_the_results": {"notes": ["Within 1.5 eV of the Fermi level the density of states, per eV and atom and averaged over about 0.1 eV, is highest (0.55) at the upper end of that range. Within 1.5 eV of the Fermi level it is lowest (0.28) at −0.30 eV."]}, "run_times": {"this_property": ["Our DFT code, r²SCAN single point with density of states (6 atoms, 9×9×9 k-mesh, 17×17×17 k-mesh for the density of states): 20 s on 16 vCPUs (AMD EPYC)."]}}